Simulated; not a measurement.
{"formula": "Gd6TcO12", "space_group": "R-3", "property": "band gap", "method": {"name": "HSE06, without phonons or spin–orbit coupling", "program": "dft", "known_error": "In our one test on a magnet of a 4d or 5d metal HSE06's gap was about 2 eV wider than the measured one, and in 44 magnetic insulators of 3d metals it missed by 0.7 eV on average."}, "notes": ["HSE06 with spin–orbit coupling isn't set up here for magnets.", "Coordinates of k are in the reciprocal axes of the conventional cell.", "The remaining notes are on the crystal's structure and ground state.", "r²SCAN can choose the wrong magnetic order, or give one to a crystal that really has none."], "caution": "Some of these results are doubtful; see the notes after them.", "values": {"band_gap_eV": 1.62, "gap_type": "direct", "valence_top_at": "zone-boundary point k = (0.5, 0, 0.5)", "conduction_bottom_at": "zone-boundary point k = (0.5, 0, 0.5)", "least_direct_gap_eV": 1.62, "band_gap_with_spin_orbit_eV": null}, "structure": {"cell": {"a": 9.878, "c": 9.459}, "sites": [["Gd", "18f", 0.0448, 0.2561, 0.6455], ["Tc", "3a", 0, 0, 0], ["O", "18f", 0.0346, 0.2247, 0.4018], ["O", "18f", 0.04, 0.1823, 0.8908]], "relaxed_in": "r²SCAN", "starting_structure": "a guess, made by putting other elements into another crystal's structure, and relaxing or resizing it with learned potentials"}, "ground_state": {"method": "r²SCAN", "program": "dft", "energy_above_hull_meV_per_atom": 7, "band_gap_eV": 0.35, "magnetic_order": "ferrimagnetic", "kind_of_order_is_decided_in_this_method": false}, "notes_on_the_results": {"notes": ["Both edges belong to the majority spin.", "HSE06 can hold up moments and open a false gap in a compound of a 4d or 5d metal that is really a metal, as many ruthenates and molybdates are.", "The remaining notes are on the crystal's structure and ground state.", "The magnetic order is undecided, since the lowest states are too close to rank with confidence."]}, "run_times": {"this_property": ["HSE06 single point with band energies (19 atoms, 54 k-points, bands at 2 k-points, spin-polarised): 3.8 min on 16 vCPUs (Intel Xeon)."]}}